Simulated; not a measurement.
{"material": "Pt(001) on GaPO₄(01−12) (berlinite structure)", "family": "metal films on oxides and halides", "design": {"metal": "Pt(001)", "substrate": "GaPO4(01-12)"}, "interface": "Pt(001) on GaPO₄(01−12) (berlinite structure)", "metal_structure": "fcc", "model": "A clean film on a clean face, at 0 K. It is strained to a common cell with at least six of its atoms to a layer, and never to a smaller one or a multiple of that, even where the two lattices match, so it usually meets the face at many different sites. The work of adhesion is the work to part them, or twice the metal's surface energy if that is less. The contact angle follows from it by the Young–Dupré equation.", "method": "r²SCAN+rVV10 with PAW at 450 eV, in the DFT code. The learned potential PET-MAD searched for the face's reconstruction and the film's placing, and DFT relaxed the lowest that it found, with the ceramic's lower half held and the film's outer layers rigid. There is no dipole correction. Each material's crystal and surface energy, and an insulator's band edges, were calculated once beforehand, and aren't among this design's timed runs.", "check_against_measurements": {"summary": "The work of adhesion was compared with published wetting, mostly read at second hand (Harding 1970, Ogino 1973, Li 1992, Gladkikh 2015, and others). Nearly all is of liquid drops, whose works were divided by 0.78, the median ratio of the liquids' measured tensions to the calculated surface energies. On 46 pairs, changes were 0.73 J/m² off, against 0.84 for predicting none, but changes of substrate alone were no better than predicting none, and Fe, Co and Ni on silica came out about 1 J/m² too low. So the least change is supported only for a change of metal. A single contact angle, fitted to all pairs, does better, at 0.60. Pairs that reacted in the laboratory were left out, though some are allowed here, such as Ti on MgO. The angle was not scored, and the height and the barrier are unchecked. Three pairs that were found later, on Y₂O₃ and BaTiO₃, were missed by 0.4 to 0.6 J/m², and leave those figures nearly as they are. Only 16 of the listed crystals were compared, so the rest are unchecked, as are films of Sb, Bi and compounds.", "properties": {"work of adhesion": {"bar": "missed, with an error in a change of 0.73 J/m² where at most 0.45 was allowed, and 73% of signs right where 80% were needed", "least_change_taken_as_resolved": "0.8 J/m²"}}, "failed": {"a work of adhesion's change between two substrates": "an error in a change of 0.68 J/m², against a bar of 0.45 and 0.60 for predicting no change"}}, "work_of_adhesion_J_per_m2": 0.9, "work_to_part_J_per_m2": 0.9, "work_to_part_before_sides_relax_J_per_m2": 1.8, "work_to_part_by_PET_MAD_J_per_m2": 0.5, "contact_angle_degrees": 130, "metal_surface_energy_J_per_m2": 2.5, "ceramic_surface_energy_mean_of_both_faces_J_per_m2": 1.03, "first_layer_above_highest_ceramic_atom_angstrom": 1.78, "first_layer_to_nearest_ceramic_atom": {"Pt–O": {"least_angstrom": 2.04, "mean_angstrom": 2.89}, "Pt–Ga": {"least_angstrom": 2.38, "mean_angstrom": 3.65}, "Pt–P": {"least_angstrom": 3.23, "mean_angstrom": 3.75}}, "in_the_top_angstrom_of_a_cell_of_the_bare_face": "5 O", "area_angstrom2": 134.3, "film_principal_strains": [0.061, -0.0339], "angle_as_laid_between_film_shortest_in_plane_bond_and_face_shortest_repeat_degrees": 35.6, "k_mesh": [3, 2, 1], "electron_barrier_with_HSE06_edges_eV": 2.71, "ceramic_HSE06_gap_on_its_mesh_eV": 6.73, "barrier_range_over_the_middle_atoms_eV": 1.36, "barrier_definition": "The bulk's HSE06 conduction edge, lined up on the electrostatic potential at the slab's middle atoms, less the slab's r²SCAN+rVV10 Fermi level. The range is the span of those atoms' line-ups. That span is between single sites of a thin, relaxed slab, and isn't the mean's error. In 173 test designs the innermost atoms alone moved the mean by at most about 0.25 eV.", "bulk_HSE06_and_r2SCAN_edges_seconds_on_16_CPUs": 39, "crystals": ["GaPO₄ is indexed in P3121, with a = 4.845 Å, c = 11.027 Å, as DFT relaxed it. It started from the Crystallography Open Database's entry 1518035, which PET-MAD relaxed first."], "structure_relaxed_by_PET_MAD": {"cell_angstrom": [[-9.69, 0.0, 0.0], [-4.845, -13.857, 0.0], [0.0, 0.0, 27.828]], "elements": ["O", "O", "O", "O", "O", "O", "O", "O", "Ga", "Ga", "P", "P", "O", "O", "O", "O", "Ga", "Ga", "P", "P", "O", "O", "O", "O", "P", "P", "Ga", "Ga", "O", "O", "O", "O", "O", "O", "O", "O", "O", "O", "O", "O", "O", "O", "O", "O", "Ga", "Ga", "P", "P", "O", "O", "O", "O", "Ga", "Ga", "P", "P", "O", "O", "O", "O", "P", "P", "Ga", "Ga", "O", "O", "O", "O", "O", "O", "O", "O", "O", "O", "O", "O", "O", "O", "O", "O", "Ga", "Ga", "P", "P", "O", "O", "O", "O", "Ga", "Ga", "P", "P", "O", "O", "O", "O", "P", "P", "Ga", "Ga", "O", "O", "O", "O", "O", "O", "O", "O", "Pt", "Pt", "Pt", "Pt", "Pt", "Pt", "Pt", "Pt", "Pt", "Pt", "Pt", "Pt", "Pt", "Pt", "Pt", "Pt", "Pt", "Pt", "Pt", "Pt", "Pt", "Pt", "Pt", "Pt", "Pt", "Pt", "Pt", "Pt", "Pt", "Pt", "Pt", "Pt", "Pt", "Pt", "Pt", "Pt", "Pt", "Pt", "Pt", "Pt", "Pt", "Pt", "Pt", "Pt", "Pt", "Pt", "Pt", "Pt", "Pt", "Pt", "Pt", "Pt", "Pt", "Pt", "Pt", "Pt", "Pt", "Pt", "Pt", "Pt", "Pt", "Pt", "Pt", "Pt", "Pt", "Pt", "Pt", "Pt"], "positions_angstrom": [[-6.267, -1.222, 5.5], [-1.422, -1.222, 5.5], [-7.199, -8.478, 5.709], [-12.044, -8.478, 5.709], [-6.339, -6.122, 6.13], [-11.184, -6.122, 6.13], [-8.979, -12.791, 6.092], [-13.824, -12.791, 6.092], [-6.093, -9.765, 6.609], [-10.938, -9.765, 6.609], [-7.11, -2.23, 6.325], [-2.265, -2.23, 6.325], [-7.501, -3.582, 5.687], [-2.656, -3.582, 5.687], [-6.986, -11.351, 6.592], [-11.831, -11.351, 6.592], [-4.95, -0.488, 6.599], [-9.795, -0.488, 6.599], [-6.881, -7.408, 6.788], [-11.726, -7.408, 6.788], [-6.114, -2.76, 7.419], [-1.269, -2.76, 7.419], [-9.23, -10.346, 6.568], [-4.385, -10.346, 6.568], [-8.465, -11.621, 6.932], [-13.31, -11.621, 6.932], [-6.434, -4.553, 7.031], [-11.279, -4.553, 7.031], [-8.344, -1.556, 6.93], [-3.499, -1.556, 6.93], [-5.805, -8.182, 7.597], [-10.65, -8.182, 7.597], [-8.067, -6.995, 7.692], [-3.222, -6.995, 7.692], [-6.002, -0.012, 8.04], [-1.157, -0.012, 8.04], [-8.584, -11.942, 8.437], [-13.429, -11.942, 8.437], [-5.961, -5.197, 8.71], [-10.806, -5.197, 8.71], [-9.041, -3.606, 9.437], [-4.196, -3.606, 9.437], [-6.501, -10.238, 9.442], [-11.346, -10.238, 9.442], [-8.364, -7.384, 9.5], [-3.519, -7.384, 9.5], [-5.938, -0.452, 9.506], [-1.093, -0.452, 9.506], [-6.674, -1.775, 9.761], [-1.829, -1.775, 9.761], [-9.314, -8.895, 9.894], [-4.469, -8.895, 9.894], [-7.497, -11.7, 9.899], [-12.342, -11.7, 9.899], [-5.082, -4.771, 9.899], [-9.927, -4.771, 9.899], [-9.314, -0.648, 9.904], [-4.469, -0.648, 9.904], [-6.693, -7.77, 10.15], [-11.568, -7.809, 10.199], [-5.953, -9.082, 10.28], [-10.766, -9.098, 10.319], [-8.357, -2.155, 10.324], [-3.511, -2.153, 10.346], [-6.516, -13.163, 10.351], [-11.4, -13.176, 10.36], [-9.017, -5.922, 10.315], [-4.164, -5.93, 10.319], [-5.944, -4.456, 11.135], [-10.8, -4.388, 11.106], [-8.514, -11.448, 11.402], [-13.18, -11.22, 11.527], [-5.99, -9.56, 11.758], [-10.809, -9.53, 11.822], [-8.203, -2.7, 12.058], [-3.434, -2.6, 12.134], [-6.55, -1.155, 13.194], [-1.579, -1.143, 13.04], [-8.624, -7.719, 12.092], [-3.846, -7.822, 12.33], [-5.908, -5.011, 12.893], [-10.757, -4.893, 12.859], [-8.315, -11.921, 12.866], [-13.055, -11.932, 12.983], [-9.117, -13.176, 13.189], [-13.918, -13.168, 13.023], [-6.857, -6.528, 13.453], [-11.622, -6.47, 13.199], [-4.303, -9.558, 12.434], [-9.393, -9.191, 12.952], [-7.475, -2.363, 13.375], [-2.591, -2.242, 13.375], [-6.836, -12.127, 13.161], [-11.611, -12.162, 13.324], [-9.081, -5.488, 13.361], [-4.237, -5.564, 13.408], [-8.351, -6.832, 13.334], [-3.394, -6.853, 13.459], [-5.844, -13.499, 13.969], [-10.655, -13.587, 14.19], [-8.821, -10.707, 13.727], [-3.959, -10.725, 13.798], [-6.598, -3.592, 13.792], [-1.808, -3.533, 13.821], [-8.61, -2.193, 14.383], [-3.533, -1.849, 14.516], [-8.918, -7.878, 14.386], [-3.531, -7.656, 14.743], [-11.215, -3.544, 16.457], [-3.883, -5.137, 16.589], [-7.567, -4.386, 16.568], [-6.133, -6.784, 16.577], [-4.828, -9.322, 16.569], [-9.859, -5.921, 16.565], [-8.299, -8.467, 16.457], [-7.034, -10.982, 16.495], [-5.543, -13.264, 16.321], [-12.04, -7.596, 16.48], [-10.708, -10.081, 16.529], [-9.345, -12.49, 16.422], [-7.792, -14.831, 16.347], [-12.962, -11.724, 16.514], [-11.501, -14.136, 16.424], [-5.32, -2.737, 16.532], [-8.952, -1.749, 16.341], [-1.111, -1.536, 18.342], [-3.404, -3.128, 18.404], [-7.158, -2.317, 18.41], [-5.727, -4.785, 18.461], [-4.298, -7.285, 18.44], [-9.443, -3.942, 18.427], [-8.02, -6.442, 18.455], [-6.645, -8.922, 18.433], [-5.177, -11.386, 18.414], [-11.716, -5.606, 18.455], [-10.322, -8.059, 18.367], [-8.867, -10.549, 18.417], [-7.447, -13.064, 18.343], [-12.577, -9.714, 18.417], [-11.15, -12.165, 18.429], [-9.702, -14.591, 18.409], [-13.429, -13.797, 18.377], [-11.294, -3.619, 20.365], [-3.885, -5.249, 20.365], [-7.59, -4.434, 20.365], [-6.165, -6.879, 20.365], [-4.74, -9.325, 20.365], [-9.87, -6.064, 20.365], [-8.444, -8.51, 20.365], [-7.02, -10.955, 20.365], [-5.595, -13.4, 20.365], [-12.15, -7.694, 20.365], [-10.724, -10.14, 20.365], [-9.3, -12.585, 20.365], [-7.875, -15.03, 20.365], [-13.004, -11.77, 20.365], [-11.58, -14.215, 20.365], [-5.31, -2.804, 20.365], [-9.014, -1.989, 20.365], [-1.177, -1.581, 22.328], [-3.457, -3.211, 22.328], [-7.162, -2.396, 22.328], [-5.737, -4.842, 22.328], [-4.312, -7.287, 22.328], [-9.442, -4.026, 22.328], [-8.017, -6.472, 22.328], [-6.592, -8.917, 22.328], [-5.167, -11.362, 22.328], [-11.722, -5.657, 22.328], [-10.297, -8.102, 22.328], [-8.872, -10.547, 22.328], [-7.447, -12.993, 22.328], [-12.577, -9.732, 22.328], [-11.152, -12.178, 22.328], [-9.727, -14.623, 22.328], [-13.432, -13.808, 22.328]]}, "structure_relaxed_by_DFT": {"cell_angstrom": [[-9.69, 0.0, 0.0], [-4.845, -13.857, 0.0], [0.0, 0.0, 27.828]], "elements": ["O", "O", "O", "O", "O", "O", "O", "O", "Ga", "Ga", "P", "P", "O", "O", "O", "O", "Ga", "Ga", "P", "P", "O", "O", "O", "O", "P", "P", "Ga", "Ga", "O", "O", "O", "O", "O", "O", "O", "O", "O", "O", "O", "O", "O", "O", "O", "O", "Ga", "Ga", "P", "P", "O", "O", "O", "O", "Ga", "Ga", "P", "P", "O", "O", "O", "O", "P", "P", "Ga", "Ga", "O", "O", "O", "O", "O", "O", "O", "O", "O", "O", "O", "O", "O", "O", "O", "O", "Ga", "Ga", "P", "P", "O", "O", "O", "O", "Ga", "Ga", "P", "P", "O", "O", "O", "O", "P", "P", "Ga", "Ga", "O", "O", "O", "O", "O", "O", "O", "O", "Pt", "Pt", "Pt", "Pt", "Pt", "Pt", "Pt", "Pt", "Pt", "Pt", "Pt", "Pt", "Pt", "Pt", "Pt", "Pt", "Pt", "Pt", "Pt", "Pt", "Pt", "Pt", "Pt", "Pt", "Pt", "Pt", "Pt", "Pt", "Pt", "Pt", "Pt", "Pt", "Pt", "Pt", "Pt", "Pt", "Pt", "Pt", "Pt", "Pt", "Pt", "Pt", "Pt", "Pt", "Pt", "Pt", "Pt", "Pt", "Pt", "Pt", "Pt", "Pt", "Pt", "Pt", "Pt", "Pt", "Pt", "Pt", "Pt", "Pt", "Pt", "Pt", "Pt", "Pt", "Pt", "Pt", "Pt", "Pt"], "positions_angstrom": [[-6.267, -1.222, 5.5], [-1.422, -1.222, 5.5], [-7.199, -8.478, 5.709], [-12.044, -8.478, 5.709], [-6.339, -6.122, 6.13], [-11.184, -6.122, 6.13], [-8.979, -12.791, 6.092], [-13.824, -12.791, 6.092], [-6.093, -9.765, 6.609], [-10.938, -9.765, 6.609], [-7.11, -2.23, 6.325], [-2.265, -2.23, 6.325], [-7.501, -3.582, 5.687], [-2.656, -3.582, 5.687], [-6.986, -11.351, 6.592], [-11.831, -11.351, 6.592], [-4.95, -0.488, 6.599], [-9.795, -0.488, 6.599], [-6.881, -7.408, 6.788], [-11.726, -7.408, 6.788], [-6.114, -2.76, 7.419], [-1.269, -2.76, 7.419], [-9.23, -10.346, 6.568], [-4.385, -10.346, 6.568], [-8.465, -11.621, 6.932], [-13.31, -11.621, 6.932], [-6.434, -4.553, 7.031], [-11.279, -4.553, 7.031], [-8.344, -1.556, 6.93], [-3.499, -1.556, 6.93], [-5.805, -8.182, 7.597], [-10.65, -8.182, 7.597], [-8.067, -6.995, 7.692], [-3.222, -6.995, 7.692], [-6.002, -0.012, 8.04], [-1.157, -0.012, 8.04], [-8.584, -11.942, 8.437], [-13.429, -11.942, 8.437], [-5.961, -5.197, 8.71], [-10.806, -5.197, 8.71], [-9.041, -3.606, 9.437], [-4.196, -3.606, 9.437], [-6.501, -10.238, 9.442], [-11.346, -10.238, 9.442], [-8.364, -7.384, 9.5], [-3.519, -7.384, 9.5], [-5.938, -0.452, 9.506], [-1.093, -0.452, 9.506], [-6.674, -1.775, 9.761], [-1.829, -1.775, 9.761], [-9.314, -8.895, 9.894], [-4.469, -8.895, 9.894], [-7.497, -11.7, 9.899], [-12.342, -11.7, 9.899], [-5.082, -4.771, 9.899], [-9.927, -4.771, 9.899], [-9.314, -0.648, 9.904], [-4.469, -0.648, 9.904], [-6.69, -7.768, 10.134], [-11.562, -7.802, 10.175], [-5.95, -9.081, 10.286], [-10.766, -9.094, 10.321], [-8.36, -2.156, 10.327], [-3.514, -2.154, 10.351], [-6.514, -13.16, 10.342], [-11.398, -13.174, 10.35], [-9.009, -5.918, 10.302], [-4.15, -5.922, 10.303], [-5.944, -4.469, 11.132], [-10.807, -4.386, 11.094], [-8.548, -11.455, 11.361], [-13.211, -11.225, 11.498], [-5.994, -9.551, 11.761], [-10.824, -9.512, 11.821], [-8.207, -2.738, 12.032], [-3.465, -2.622, 12.121], [-6.547, -1.163, 13.103], [-1.621, -1.135, 12.986], [-8.609, -7.721, 12.063], [-3.857, -7.821, 12.26], [-5.9, -5.005, 12.905], [-10.756, -4.872, 12.858], [-8.339, -11.918, 12.83], [-13.085, -11.955, 12.946], [-9.134, -13.178, 13.142], [-13.952, -13.187, 12.977], [-6.858, -6.522, 13.431], [-11.624, -6.464, 13.094], [-4.32, -9.549, 12.469], [-9.418, -9.162, 12.964], [-7.474, -2.359, 13.34], [-2.617, -2.236, 13.354], [-6.857, -12.127, 13.107], [-11.638, -12.188, 13.266], [-9.072, -5.468, 13.302], [-4.233, -5.586, 13.402], [-8.353, -6.816, 13.294], [-3.379, -6.868, 13.394], [-5.877, -13.497, 13.941], [-10.675, -13.602, 14.147], [-8.835, -10.701, 13.677], [-3.976, -10.757, 13.781], [-6.594, -3.579, 13.782], [-1.819, -3.514, 13.806], [-8.607, -2.159, 14.334], [-3.566, -1.844, 14.486], [-8.944, -7.839, 14.352], [-3.47, -7.726, 14.644], [-11.225, -3.529, 16.426], [-3.875, -5.127, 16.524], [-7.56, -4.407, 16.508], [-6.136, -6.804, 16.497], [-4.84, -9.305, 16.508], [-9.862, -5.892, 16.51], [-8.326, -8.485, 16.419], [-7.006, -10.948, 16.448], [-5.53, -13.245, 16.28], [-12.023, -7.548, 16.405], [-10.715, -10.066, 16.464], [-9.332, -12.487, 16.385], [-7.784, -14.796, 16.3], [-12.958, -11.704, 16.467], [-11.515, -14.139, 16.366], [-5.343, -2.758, 16.465], [-8.964, -1.758, 16.305], [-1.122, -1.513, 18.279], [-3.413, -3.113, 18.336], [-7.158, -2.319, 18.333], [-5.726, -4.798, 18.392], [-4.297, -7.28, 18.348], [-9.434, -3.934, 18.364], [-8.02, -6.452, 18.376], [-6.632, -8.926, 18.38], [-5.17, -11.385, 18.36], [-11.721, -5.609, 18.385], [-10.305, -8.061, 18.304], [-8.873, -10.544, 18.345], [-7.448, -13.029, 18.286], [-12.578, -9.695, 18.339], [-11.152, -12.166, 18.359], [-9.695, -14.589, 18.322], [-13.422, -13.789, 18.313], [-11.298, -3.634, 20.249], [-3.888, -5.265, 20.249], [-7.593, -4.45, 20.249], [-6.168, -6.895, 20.249], [-4.743, -9.34, 20.249], [-9.873, -6.08, 20.249], [-8.448, -8.525, 20.249], [-7.023, -10.97, 20.249], [-5.598, -13.416, 20.249], [-12.153, -7.71, 20.249], [-10.728, -10.155, 20.249], [-9.303, -12.601, 20.249], [-7.878, -15.046, 20.249], [-13.008, -11.786, 20.249], [-11.583, -14.231, 20.249], [-5.313, -2.819, 20.249], [-9.018, -2.004, 20.249], [-1.181, -1.597, 22.212], [-3.461, -3.227, 22.212], [-7.166, -2.412, 22.212], [-5.741, -4.857, 22.212], [-4.316, -7.302, 22.212], [-9.446, -4.042, 22.212], [-8.021, -6.487, 22.212], [-6.596, -8.933, 22.212], [-5.171, -11.378, 22.212], [-11.726, -5.672, 22.212], [-10.301, -8.118, 22.212], [-8.876, -10.563, 22.212], [-7.451, -13.008, 22.212], [-12.581, -9.748, 22.212], [-11.156, -12.193, 22.212], [-9.731, -14.638, 22.212], [-13.436, -13.823, 22.212]]}, "notes_on_the_results": {"warnings": ["The ceramic's highest atom, from which the height is taken, is one O that stands 0.29 Å higher than the top of the bare face. It needn't have risen alone.", "Relaxed from where they part, the two sides would give 0.96 J/m². The work to part is less, since a side lies lower when it's relaxed as it was first made."]}, "run_times": ["search of a film's placings with PET-MAD (176 atoms): 321 s on 16 vCPUs (AMD EPYC).", "r²SCAN+rVV10 relaxation of a slab, 6 runs (68 to 176 atoms): 98 to 1,110 s each on 16 vCPUs (AMD EPYC).", "r²SCAN+rVV10 levels of a slab (176 atoms): 163 s on 16 vCPUs (AMD EPYC)."]}